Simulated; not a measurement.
{"formula": "Ti2Co2Ga", "space_group": "P4/mbm", "property": "electric field gradients and quadrupole couplings", "method": {"name": "r²SCAN", "program": "dft", "known_error": "In our tests on 74 crystals, none a known magnet or with a U, 83 quadrupole couplings lay typically 10% from the measured ones, but small ones can be far off, and in four salts with nearly degenerate d orbitals Fe's Mössbauer splittings were mostly 1.6 to 3 times too large."}, "notes": ["The gradients are for atoms at rest. Vzz is the tensor's principal value of largest size. A coupling is the size of eQVzz/h, for the isotope's tabulated quadrupole moment Q (Stone, IAEA, INDC(NDS)-0833, 2021).", "The gradients are those of the magnetic state, whose order, uneven filling of the orbitals or slight distortion can give a site a gradient or an asymmetry that the structure's symmetry forbids. Where it makes a site's atoms differ, the largest is given. An NQR line leaves out the hyperfine field of that order, which would split it.", "The remaining notes are on the crystal's structure and ground state.", "r²SCAN puts the magnetic metals Cr, Fe and Co too low in energy beside many of their compounds, so one that has been made can seem unstable, most of all where that element is among its competing phases.", "r²SCAN can give a metal moments that are too large, or that the real one lacks, and can choose the wrong order."], "caution": "Some of these results are doubtful; see the notes after them.", "structure": {"cell": {"a": 6.755, "c": 2.965}, "sites": [["Ti", "4g", 0.1678, 0.6678, 0], ["Co", "4h", 0.3682, 0.8682, 0.5], ["Ga", "2b", 0, 0, 0.5]], "relaxed_in": "r²SCAN", "starting_structure": "a calculated one from the Alexandria database"}, "values": {"sites": {"Ti": {"Vzz_1e21_V_per_m2": 4.27, "asymmetry": 0.2, "isotope": "49Ti", "quadrupole_coupling_size_MHz": 25.5, "highest_NQR_line_MHz": 5.44}, "Co": {"Vzz_1e21_V_per_m2": 4.61, "asymmetry": 0.64, "isotope": "59Co", "quadrupole_coupling_size_MHz": 46.9, "highest_NQR_line_MHz": 9.6}, "Ga": {"Vzz_1e21_V_per_m2": 7.32, "asymmetry": 0.0, "Vzz_axis": "along c", "isotope": "69Ga", "quadrupole_coupling_size_MHz": 30.3, "highest_NQR_line_MHz": 15.1}}}, "ground_state": {"method": "r²SCAN", "program": "dft", "energy_above_hull_meV_per_atom": 153, "magnetic_order": "antiferromagnetic"}, "notes_on_the_results": {"notes": ["By Löwdin's projections, Ga's p orbital along the axis of Vzz holds 0.75 electrons, and the two across it 0.97 each on average. These counts move charge from anions to cations, so they compare only between sites with like neighbours, and to about 0.03 electron. In our tests such counts followed large changes of a gradient, but not always those of about 10%.", "At Ti and Co, a coarser mesh of k-points may change the gradient by up to a quarter, or by 0.04 × 10²¹ V/m² where it is small."]}, "run_times": {"this_property": ["r²SCAN single point with electric field gradients, 2 runs (10 atoms, spin-polarised): 58 s (1,372 k-points) and 4.0 min (2,736 k-points) on 16 vCPUs.", "r²SCAN single point (10 atoms, 648 k-points, spin-polarised): 95 s on 16 vCPUs (Intel Xeon).", "Together these used 1.8 vCPU-hours."]}}